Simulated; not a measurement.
{"formula": "GeO2", "crystal": "rutile GeO2", "space_group": "P4_2/mnm", "property": "how much a point defect lowers the lattice thermal conductivity", "of": {"defect": "In on Ge's site", "site": "2a (0, 0, 0)", "charge": -1, "unpaired_electrons": 0, "guest's_distance_from_that_site_in_r²SCAN_Å": 0.0, "masses_amu": {"In": 114.8, "Ge": 72.6}, "1e20_per_cm3_as_percent_of_the_atoms": 0.094}, "series": ["Defects on Ge's site in rutile GeO2, at a charge of −1, as scatterers of heat", "In on Ge's site in rutile GeO2, at each charge, as a scatterer of heat", "In on Ge's site in different crystals, at a charge of −1, as a scatterer of heat"], "method": {"programs": "VASP 6.6.1 for the forces, phono3py 4.13 for three-phonon scattering and the Boltzmann equation, FourPhonon 1.3 for four-phonon scattering, and our own scripts for the sum over the three lowest branches, isotope scattering (by Tamura's formula), relaxations, force constants and T-matrix", "steps": ["The defect's spin and starting structure were taken from a separate search of ours in VASP, among several structures. By that search's energies in r²SCAN, set against HSE06's band edges, this is its stable charge for Fermi levels from 0.67 to 3.76 eV above the valence-band top, in a gap of 3.76 eV.", "It was relaxed in r²SCAN in supercells of 72 and 192 sites, and from r²SCAN's structure in HSE06 and in PBEsol in 72, each at that method's own lattice constants, in a uniform background charge. Its distances and stretching constants are given for the large supercell in r²SCAN, and for the small one in the other two.", "In each of those, force constants were calculated for the guest and its first neighbours, and for any far-moved or spin-bearing atoms and their neighbours, by moves of ±0.02 Å, with symmetry used for equivalent atoms. In r²SCAN's small supercell that was done for the nearest 9 atoms, out to about the second neighbours, and every method takes the outer ones' part from there. HSE06 and PBEsol take the change from the small supercell to the large one from r²SCAN. Further out, to about 8 Å, the change in the force constants comes from the defect's strain and the pure crystal's third-order constants.", "Each phonon's rate of scattering is the T-matrix's, which holds to all orders for one defect in an endless crystal (after Mingo and others, 2010). It's averaged over the defect's orientations, multiplied by the concentration, and added to the phonon's other rates. A rate that is given for a frequency is a weighted mean over the phonons within about 12% of it, each scaled to it as the fourth power (or within about 20% and as the square, for the pure crystal's). So near a sharp resonance it can be far from the rate at that very frequency. Mass and bonds interfere, so their separate parts don't add up to the whole. A resonance here is a frequency at which one scattering channel's phase shift rises through an odd multiple of π/2, where that channel scatters as strongly as it can. It may be sharp or very broad, and is counted only if the shift goes on by at least 0.1π before it falls back. The shifts are found with the crystal's spectrum smoothed over about 0.2% of its highest frequency, so a resonance that needs a sharper feature of that spectrum, such as a flat band's edge, isn't counted. In 200 tests on coarser grids of frequencies and wavevectors, 96% gave the same result within 3%. In the others the lowest resonance moved by up to 60%, or was found on only one grid.", "The pure crystal was relaxed in each method, at 0 K and with no thermal expansion. HSE06's was relaxed in r²SCAN with the hybrid's change in the forces and stress added, as found in a supercell of 72 atoms.", "Its harmonic force constants come from moving each atom by ±0.02 Å, in r²SCAN in a supercell of 192 atoms. HSE06's and PBEsol's are those, plus the method's own difference from r²SCAN in 72 atoms. Each supercell has one k-point, away from Γ, and a cutoff of 420 eV. The host's Ge has its d shell in the PAW core. The dipoles' long-range part has VASP's Born charges in PBEsol, and the electronic permittivity in r²SCAN from our DFT code. It's multiplied by 1.07 in HSE06 and 0.89 in PBEsol, as fitted to their distant force constants.", "Its third- and fourth-order constants were fitted to the forces in small, randomly shaken supercells, in r²SCAN and in PBEsol. HSE06 has no fit of its own. It takes r²SCAN's, with the third order multiplied by 0.98, the ratio of the two methods' cubic forces in one shaken supercell.", "The conductivity is the lattice's alone, with three-phonon, four-phonon and natural isotope scattering, and is a mean over directions unless one is named. Relaxation times were summed over a mesh of 5,625 wavevectors, except in the three lowest branches, which our own script summed over 6,000 distinct ones that crowd towards Γ. There the three- and four-phonon rates are interpolated, with the three-phonon ones near Γ calculated on meshes two and four times as fine. For longer waves than were calculated, both are taken to fall as the square of the frequency. What the full solution of the Boltzmann equation adds to the relaxation times' result was taken from a mesh of 1,053 wavevectors, and the tunnelling between branches was added."], "known_error": "This method missed our pass mark against measurements at 300 K. For 11 impurities that give few free carriers, r²SCAN's added thermal resistivity is typically off by a factor of 1.6, either way, where the mark was 1.5. The worst three are off by 2.5 to 3, and the conductivity itself typically by 22%. Of 21 pairs of their samples that differ clearly, 15 are in the right order. A twelfth impurity gave no result. No oxide is in that check. It's much worse for dopants that give free carriers. For five in Si, 3C-SiC and GaN, the measured added resistivity is typically four times r²SCAN's, and can be far more, probably because the carriers' own scattering is left out. So these values aren't those of a crystal with that many free carriers. The change in the force constants is cut off beyond the nearest atoms, in every method alike. Against r²SCAN's own forces for a frozen sound wave, on ten dopants, that put the bonds' part of the scattering off by about 10% in the middle of the acoustic band, and by a typical factor of 1.5 (2.7 at worst) at the lowest frequencies tested, either way. Against published calculations of 12 defects, r²SCAN's added resistivity is within 40% for nine. For three shallow dopants it's about two to four times smaller than theirs, which we haven't explained."}, "results": {"r²SCAN": {"mean_conductivity_at_300_K_without_free_carriers_W_per_m_K": {"pure": 53.2, "1e17 per cm³": 53.2, "1e18 per cm³": 53.0, "1e19 per cm³": 51.2, "1e20 per cm³": 41.6, "1e21 per cm³": 22.1}, "defects_per_cm3_that_lower_it_by": {"a tenth": 3.2e+19, "half": 5.9e+20}, "with_1e20_defects_per_cm3": {"fall_at_300_K_percent": 22, "added_thermal_resistivity_at_300_K_m_K_per_kW": 5.3, "conductivity_at_300_K_with_part_of_the_scattering_W_per_m_K": {"the change of mass alone": 49.5, "the change of the bonds alone": 45.0}, "other_conductivities_W_per_m_K": {"across c, at 300 K": {"pure": 44.8, "with_defects": 35.0}, "along c, at 300 K": {"pure": 69.9, "with_defects": 54.6}, "at 200 K": {"pure": 94.8, "with_defects": 64.9}, "at 400 K": {"pure": 36.8, "with_defects": 30.7}, "at 600 K": {"pure": 22.9, "with_defects": 20.3}, "with boundaries that limit free paths to 20 nm, at 300 K": {"pure": 15.3, "with_defects": 13.1}, "with boundaries that limit free paths to 100 nm, at 300 K": {"pure": 28.5, "with_defects": 22.2}, "with boundaries that limit free paths to 1000 nm, at 300 K": {"pure": 43.2, "with_defects": 32.8}}, "below_which_half_of_the_heat_is_carried_by_relaxation_times_at_300_K": {"frequency_THz": {"pure": 4.1}, "free_path_nm": {"pure": 68}}, "mean_scattering_rates_of_phonons_at_300_K_per_ns": {"1.5 THz": {"by_the_defects": 0.38, "by_their_mass_alone": 0.058, "by_their_bonds_alone": 0.26, "in_the_pure_crystal": 12}, "2 THz": {"by_the_defects": 1.4, "by_their_mass_alone": 0.2, "by_their_bonds_alone": 0.71, "in_the_pure_crystal": 22}, "3 THz": {"by_the_defects": 51, "by_their_mass_alone": 1.6, "by_their_bonds_alone": 5.3, "in_the_pure_crystal": 47}, "4 THz": {"by_the_defects": 84, "by_their_mass_alone": 12, "by_their_bonds_alone": 73, "in_the_pure_crystal": 77}, "6 THz": {"by_the_defects": 71, "by_their_mass_alone": 24, "by_their_bonds_alone": 59, "in_the_pure_crystal": 200}, "8 THz": {"by_the_defects": 91, "by_their_mass_alone": 14, "by_their_bonds_alone": 83, "in_the_pure_crystal": 260}}}, "lowest_resonance": {"frequency_THz": 3.3}, "the_guest's_neighbours": [{"to": "6 O", "distance_Å": 2.07, "stretching_constant_eV_per_Å2": 10.4}], "Ge's_neighbours_in_the_pure_crystal": [{"to": "4 O", "distance_Å": 1.89, "stretching_constant_eV_per_Å2": 8.7}, {"to": "2 O", "distance_Å": 1.91, "stretching_constant_eV_per_Å2": 6.1}], "principal_stiffnesses_against_moving_that_atom_alone_eV_per_Å2": {"In": [17.7, 25.6, 36.8], "Ge in the pure crystal": [23.8, 25.5, 39.6]}}, "HSE06": {"mean_conductivity_at_300_K_without_free_carriers_W_per_m_K": {"pure": 51.7, "1e17 per cm³": 51.6, "1e18 per cm³": 51.4, "1e19 per cm³": 49.8, "1e20 per cm³": 40.9, "1e21 per cm³": 22.0}, "defects_per_cm3_that_lower_it_by": {"a tenth": 3.4e+19, "half": 6.3e+20}, "with_1e20_defects_per_cm3": {"fall_at_300_K_percent": 21, "added_thermal_resistivity_at_300_K_m_K_per_kW": 5.1, "conductivity_at_300_K_with_part_of_the_scattering_W_per_m_K": {"the change of mass alone": 48.2, "the change of the bonds alone": 44.2}, "other_conductivities_W_per_m_K": {"across c, at 300 K": {"pure": 43.1, "with_defects": 34.2}, "along c, at 300 K": {"pure": 68.7, "with_defects": 54.3}, "at 200 K": {"pure": 91.6, "with_defects": 63.8}, "at 400 K": {"pure": 35.8, "with_defects": 30.2}, "at 600 K": {"pure": 22.4, "with_defects": 20.0}, "with boundaries that limit free paths to 20 nm, at 300 K": {"pure": 15.3, "with_defects": 13.1}, "with boundaries that limit free paths to 100 nm, at 300 K": {"pure": 27.9, "with_defects": 22.1}, "with boundaries that limit free paths to 1000 nm, at 300 K": {"pure": 42.1, "with_defects": 32.4}}, "below_which_half_of_the_heat_is_carried_by_relaxation_times_at_300_K": {"frequency_THz": {"pure": 4.1}, "free_path_nm": {"pure": 66}}, "mean_scattering_rates_of_phonons_at_300_K_per_ns": {"1.5 THz": {"by_the_defects": 0.34, "by_their_mass_alone": 0.058, "by_their_bonds_alone": 0.22, "in_the_pure_crystal": 13}, "2 THz": {"by_the_defects": 1.3, "by_their_mass_alone": 0.2, "by_their_bonds_alone": 0.65, "in_the_pure_crystal": 22}, "3 THz": {"by_the_defects": 41, "by_their_mass_alone": 1.6, "by_their_bonds_alone": 4.7, "in_the_pure_crystal": 49}, "4 THz": {"by_the_defects": 86, "by_their_mass_alone": 13, "by_their_bonds_alone": 67, "in_the_pure_crystal": 82}, "6 THz": {"by_the_defects": 70, "by_their_mass_alone": 24, "by_their_bonds_alone": 58, "in_the_pure_crystal": 220}, "8 THz": {"by_the_defects": 88, "by_their_mass_alone": 14, "by_their_bonds_alone": 80, "in_the_pure_crystal": 270}}}, "lowest_resonance": {"frequency_THz": 3.4}, "the_guest's_neighbours": [{"to": "6 O", "distance_Å": 2.06, "stretching_constant_eV_per_Å2": 10.4}], "Ge's_neighbours_in_the_pure_crystal": [{"to": "4 O", "distance_Å": 1.88, "stretching_constant_eV_per_Å2": 8.5}, {"to": "2 O", "distance_Å": 1.91, "stretching_constant_eV_per_Å2": 5.4}], "principal_stiffnesses_against_moving_that_atom_alone_eV_per_Å2": {"In": [17.8, 24.9, 36.9], "Ge in the pure crystal": [23.2, 25.6, 39.7]}}, "PBEsol": {"mean_conductivity_at_300_K_without_free_carriers_W_per_m_K": {"pure": 44.9, "1e17 per cm³": 44.8, "1e18 per cm³": 44.7, "1e19 per cm³": 43.2, "1e20 per cm³": 35.4, "1e21 per cm³": 19.0}, "defects_per_cm3_that_lower_it_by": {"a tenth": 3.4e+19, "half": 6.2e+20}, "with_1e20_defects_per_cm3": {"fall_at_300_K_percent": 21, "added_thermal_resistivity_at_300_K_m_K_per_kW": 6.0, "conductivity_at_300_K_with_part_of_the_scattering_W_per_m_K": {"the change of mass alone": 41.9, "the change of the bonds alone": 38.1}, "other_conductivities_W_per_m_K": {"across c, at 300 K": {"pure": 37.7, "with_defects": 29.7}, "along c, at 300 K": {"pure": 59.1, "with_defects": 46.7}, "at 200 K": {"pure": 78.8, "with_defects": 54.6}, "at 400 K": {"pure": 31.2, "with_defects": 26.2}, "at 600 K": {"pure": 19.5, "with_defects": 17.4}, "with boundaries that limit free paths to 20 nm, at 300 K": {"pure": 13.9, "with_defects": 12.0}, "with boundaries that limit free paths to 100 nm, at 300 K": {"pure": 25.1, "with_defects": 19.9}, "with boundaries that limit free paths to 1000 nm, at 300 K": {"pure": 37.1, "with_defects": 28.5}}, "below_which_half_of_the_heat_is_carried_by_relaxation_times_at_300_K": {"frequency_THz": {"pure": 4.0}, "free_path_nm": {"pure": 59}}, "mean_scattering_rates_of_phonons_at_300_K_per_ns": {"1.5 THz": {"by_the_defects": 0.49, "by_their_mass_alone": 0.072, "by_their_bonds_alone": 0.32, "in_the_pure_crystal": 17}, "2 THz": {"by_the_defects": 2.0, "by_their_mass_alone": 0.26, "by_their_bonds_alone": 0.9, "in_the_pure_crystal": 29}, "3 THz": {"by_the_defects": 95, "by_their_mass_alone": 2.2, "by_their_bonds_alone": 10, "in_the_pure_crystal": 55}, "4 THz": {"by_the_defects": 83, "by_their_mass_alone": 18, "by_their_bonds_alone": 73, "in_the_pure_crystal": 94}, "6 THz": {"by_the_defects": 78, "by_their_mass_alone": 19, "by_their_bonds_alone": 68, "in_the_pure_crystal": 220}, "8 THz": {"by_the_defects": 110, "by_their_mass_alone": 11, "by_their_bonds_alone": 100, "in_the_pure_crystal": 240}}}, "lowest_resonance": {"frequency_THz": 3.1}, "the_guest's_neighbours": [{"to": "6 O", "distance_Å": 2.07, "stretching_constant_eV_per_Å2": 9.8}], "Ge's_neighbours_in_the_pure_crystal": [{"to": "4 O", "distance_Å": 1.9, "stretching_constant_eV_per_Å2": 8.0}, {"to": "2 O", "distance_Å": 1.93, "stretching_constant_eV_per_Å2": 5.4}], "principal_stiffnesses_against_moving_that_atom_alone_eV_per_Å2": {"In": [16.2, 23.1, 34.0], "Ge in the pure crystal": [21.4, 23.1, 36.2]}}}, "agreement": "At 300 K, 1e20 of these defects per cm³ lower the mean conductivity by 22% in r²SCAN, 21% in HSE06 and 21% in PBEsol. So the methods agree closely on the added resistivity, whose largest value is 1.17 times the smallest. Beside that of the Ge that it replaces, the guest's mean stiffness is 10% lower in r²SCAN, 10% lower in HSE06 and 9% lower in PBEsol. In every method the change of the bonds alone scatters more than that of mass. The lowest resonance is at 3.3 THz in r²SCAN, 3.4 THz in HSE06 and 3.1 THz in PBEsol.", "structure": {"host": {"cell_in_Å": {"r²SCAN": {"a": 4.421, "c": 2.888}, "HSE06": {"a": 4.417, "c": 2.879}, "PBEsol": {"a": 4.449, "c": 2.909}}, "sites_in_r²SCAN": [["Ge", "2a", 0.0, 0.0, 0.0], ["O", "4f", 0.3057, 0.3057, 0.0]], "starting_structure": "a measured one from the Crystallography Open Database"}, "the_guest's_place_in_r²SCAN_as_fractions_of_the_cell": [0.0, 0.0, 0.0], "nearby_atoms_in_r²SCAN_in_Å_from_the_guest_with_x_along_a_and_y_in_the_plane_of_a_and_b": [["In", 0.0, 0.0, 0.0], ["O", 1.45, 1.45, 0.0], ["O", -1.45, -1.45, 0.0], ["O", 0.91, -0.91, 1.62], ["O", -0.91, 0.91, 1.62], ["O", 0.91, -0.91, -1.62], ["O", -0.91, 0.91, -1.62], ["Ge", 0.0, 0.0, 2.93], ["Ge", 0.0, 0.0, -2.93]]}, "notes": {"on all the methods": ["These values are for this defect alone, spread at random, with no clusters or precipitates. The higher concentrations may be far more than the crystal can dissolve.", "A charged defect comes with free carriers or with other defects that balance its charge, and their own scattering is left out, as is any heat that carriers conduct. For a shallow dopant, the free carriers can scatter more than the dopant does.", "The charge's pull on the ions is included only within the supercell. In 16 tests in r²SCAN, carrying it on to 11 Å by Coulomb's law typically raised the added resistivity by about 10% (from −4 to +21%), so it's probably a little low here, unless other charges screen that pull. The rates at the lowest frequencies typically rose by half, and at most nearly threefold, while some others fell. In 56 more tests it moved the lowest resonance by over 10% in about a tenth, and at most by a factor of two.", "Spin–orbit coupling is left out.", "In r²SCAN, the added resistivity at 1e20 per cm³ changes by 1.5% without the finest mesh of wavevectors, by relaxation times, and by 0.99% if the second neighbours' own force constants come from the strain alone.", "The pure crystal's own force constants and scattering rates were calculated once beforehand, in 280 core-hours, which the runs below leave out.", "VASP prints its BRMIX warning once in a charged cell's first, rough run, since that starts from neutral atoms' density. That one is harmless."]}, "run_times": ["r²SCAN relaxation in VASP (72 atoms): 226 s on 16 vCPUs (AMD EPYC).", "r²SCAN force constants in VASP (72 atoms): 1,880 s on 16 vCPUs (Intel Xeon).", "the change in the force constants, and the supercell's stability, 4 runs: 1 to 3 s each on 4 vCPUs (AMD EPYC, Intel Xeon).", "r²SCAN relaxation in VASP (192 atoms): 1,336 s on 32 vCPUs (AMD EPYC).", "r²SCAN force constants in VASP, 3 runs (192 atoms): 1,130 to 1,430 s each on 32 vCPUs (AMD EPYC, Intel Xeon).", "the T-matrix, and the Boltzmann equation in phono3py, 3 runs: 262 to 323 s each on 16 vCPUs (AMD EPYC, Intel Xeon).", "the scattering's phase shifts, for any resonances, 3 runs: 80 to 91 s each on 16 vCPUs (AMD EPYC, Intel Xeon).", "HSE06 relaxation in VASP (72 atoms): 371 s on 16 vCPUs (Intel Xeon).", "HSE06 force constants in VASP (72 atoms): 2,410 s on 16 vCPUs (AMD EPYC).", "PBEsol relaxation in VASP (72 atoms): 124 s on 16 vCPUs (AMD EPYC).", "PBEsol force constants in VASP (72 atoms): 358 s on 16 vCPUs (AMD EPYC)."]}